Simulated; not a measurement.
{"formula": "SrFe2O4", "space_group": "P2_1/c", "property": "altermagnetism and spin splitting", "method": {"name": "r²SCAN+U (U = 2.5 eV on Fe)", "program": "dft", "known_error": "Its classing of a given order agreed with a second analysis for all 137 antiferromagnets in our tests, and r²SCAN overstated the largest splitting by 40% in the one metal that we set against photoemission (Yang et al., arXiv:2405.12575)."}, "notes": ["A mean splitting is over a k-mesh with points where symmetry allows no splitting, which in our tests made it typically 5% too low, and can hide most of a small one.", "The remaining notes are on the crystal's structure and ground state.", "In our tests on oxides, the gap in r²SCAN with a U missed measured ones by 0.5 eV on average, and was about as often too wide as too narrow.", "r²SCAN+U can choose the wrong magnetic order, or give one to a crystal that really has none."], "structure": {"cell": {"a": 8.098, "b": 10.903, "c": 12.066, "beta": 130.72}, "sites": [["Sr", "4e", 0.2087, 0.1546, 0.2055], ["Sr", "4e", 0.228, 0.6075, 0.2341], ["Fe", "4e", 0.1631, 0.1129, 0.9068], ["Fe", "4e", 0.2529, 0.6143, 0.931], ["Fe", "4e", 0.3432, 0.1385, 0.5671], ["Fe", "4e", 0.3923, 0.6356, 0.5923], ["O", "4e", 0.0783, 0.5296, 0.7527], ["O", "4e", 0.0957, 0.2404, 0.4512], ["O", "4e", 0.1767, 0.7165, 0.4121], ["O", "4e", 0.2482, 0.5199, 0.0585], ["O", "4e", 0.304, 0.0248, 0.0809], ["O", "4e", 0.332, 0.1153, 0.8519], ["O", "4e", 0.4568, 0.1345, 0.4763], ["O", "4e", 0.4675, 0.7232, 0.7531]], "relaxed_in": "r²SCAN+U (U = 2.5 eV on Fe)", "starting_structure": "a measured one from the Crystallography Open Database"}, "values": {"is_altermagnet": true, "largest_spin_moment_within_a_sphere_μB": 3.69, "wave_type": "d", "mean_splitting_in_the_top_1_eV_of_filled_states_eV": 0.009, "mean_splitting_in_the_bottom_1_eV_of_empty_states_eV": 0.004, "largest_splitting_in_those_filled_states_eV": 0.06, "is_clearly_below_other_sorts_of_order": true, "best_other_order_less_best_altermagnet_meV_per_magnetic_atom": 33}, "ground_state": {"method": "r²SCAN+U", "program": "dft", "energy_above_hull_meV_per_atom": 2, "magnetic_order": "antiferromagnetic"}, "notes_on_the_results": {"notes": ["In the calculated order, spins are opposed in all of the Fe2–Fe3 pairs at 3.04 Å and in all of the Fe1–Fe3 pairs at 3.09 Å. An element's sites are numbered as they come in the structure. The real crystal's pattern can be another.", "It is an altermagnet, of d-wave type. No translation or inversion takes one spin's atoms to the other's, but a twofold screw rotation does. So the two spins' bands are split, with a sign that changes across two surfaces through Γ. Of the orders that were searched, the best that isn't an altermagnet lies 60 meV per Fe higher. That compares the best order of each sort on the structure and k-points of the search's rougher runs, and so leaves out what each gains by relaxing. An order that alternates from cell to cell is no altermagnet. For each of the 7 distinct ways to double the cell, the one that is most like this order was also run, with no atom moved from this order's own relaxed structure. The lowest of those, which alternates across the (100) planes, lies 33 meV per Fe higher. The energy that is given for the best other order counts the lowest of the doubled cells too.", "The splittings leave out spin–orbit coupling, and are between each band and the same band of the other spin at its k-point. The largest splitting found in the top 1 eV of the filled states is 0.060 eV, between −1.06 and −1.00 eV from the valence top, at a point near k = (0.33, 0.33, −0.71). Bands are paired in order of energy, which understates a splitting where they cross. Here k is in the reciprocal axes of the conventional cell."]}, "run_times": {"this_property": ["r²SCAN+U single point, 8 runs (spin-polarised): from 52 s (56 atoms, 32 k-points) to 2.9 min (112 atoms, 16 k-points) on 16 vCPUs (AMD EPYC), summing to 17 min."]}}